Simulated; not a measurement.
{"formula": "K2NpSnO6", "space_group": "Fm-3m", "property": "Bader charges", "method": {"name": "r²SCAN+U (U = 1 eV on Np), with Bader's analysis of the density", "program": "our DFT code", "known_error": "In our tests on over 100 crystals, our DFT code's and VASP's mean charges of an element differed by 0.01 e in the median, and by about 0.3 e at most, in perchlorates, where our DFT code's match a calculation with all the electrons."}, "notes": ["A Bader charge is not an oxidation state: in a salt it's usually smaller, and in an alloy it also counts how the atoms share the space.", "Our own script averages the atoms' charges, and gives any maximum of the density on a bond between two like atoms of a non-metal or metalloid to those atoms.", "The values leave out spin–orbit coupling.", "The remaining notes are on the crystal's structure and ground state.", "The ground state's moments on neptunium are the spins alone, without the orbital moments that spin–orbit coupling brings. The real moments on neptunium, and their order, may be quite different, or they may vanish.", "With spin–orbit coupling a gap in r²SCAN+U is usually too narrow, so it needn't be nearer the real one than the gap without.", "r²SCAN+U can choose the wrong magnetic order, or give one to a crystal that really has none."], "structure": {"cell": {"a": 8.266}, "sites": [["K", "8c", 0.25, 0.25, 0.25], ["Np", "4a", 0, 0, 0], ["Sn", "4b", 0.5, 0.5, 0.5], ["O", "24e", 0.2497, 0, 0]], "relaxed_in": "r²SCAN+U (U = 1 eV on Np)", "starting_structure": "a calculated one from the Alexandria database"}, "values": {"mean_charges_e": {"K": 0.85, "Np": 2.86, "Sn": 2.59, "O": -1.19}, "mean_basin_volumes_Å3": {"K": 16.8, "Np": 13.7, "Sn": 9.9, "O": 14.0}}, "ground_state": {"method": "r²SCAN+U", "program": "our DFT code", "energy_above_hull_meV_per_atom": 20, "magnetic_order": "antiferromagnetic"}, "run_times": {"this_property": ["Our DFT code, r²SCAN+U single point with Bader charges (20 atoms, 216 k-points, spin-polarised): 42 s on 16 vCPUs (Intel Xeon)."]}}